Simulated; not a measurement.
{"formula": "Sc3Zr2NbN6", "space_group": "C2/m", "property": "orbital make-up of the electronic states", "method": {"name": "r²SCAN, with Löwdin's projections of the states", "program": "our DFT code", "known_error": "In our tests on 61 crystals, our DFT code and VASP agreed within 0.05 eV on a centre and 1 point on a share nine times in ten, but another choice of orbitals often changes a share by 10 to 60% of itself, and typically moves a centre by 0.1 eV, or by 0.3 for an early metal's d and 0.7 for a metal's p."}, "notes": ["Our DFT code projects the states on free atoms' orbitals, made orthogonal by Löwdin's method, and our own script averages over energy, so counts and shares are approximate.", "A shell's centre is the mean energy of the middle 80% of its filled states, over all its element's atoms, and its marks are the means around their 10% and 90% points. Its count includes its share of the bonds, so a formally empty shell has one too.", "What a shell has below the lowest energy that is counted, as in the 2s bands of N, O and F, is left out, so its count can be short.", "Energies are from the Fermi level, and states are counted down to −12 eV. A shell may have gaps between its marks, so its centre is a mean and needn't be a level. Weight in a distant band can pull a mark far out, and the centre too.", "Densities of states are of both spins, and are converged to about 5%, except beside narrow peaks and in dips. Those at the Fermi level are averaged over about 0.1 eV, so beside a steep edge they take in its tail.", "The rest of the states lies in shells that aren't named, such as most elements' outer s, or in no orbital, as between the atoms. Most metals' empty p shells aren't projected on, so their neighbours' counts and shares take in part of that weight.", "The d shell of Sc is wide enough to take in part of the neighbours' states, so its weight in the filled states and at the Fermi level can be too high."], "structure": {"cell": {"a": 5.503, "b": 9.529, "c": 5.546, "beta": 109.37}, "sites": [["Sc", "2a", 0, 0, 0], ["Sc", "4g", 0, 0.3337, 0], ["Zr", "4h", 0, 0.1672, 0.5], ["Nb", "2d", 0, 0.5, 0.5], ["N", "4i", 0.2509, 0, 0.752], ["N", "8j", 0.2503, 0.1664, 0.2501]], "relaxed_in": "r²SCAN", "starting_structure": "a calculated one from the Alexandria database"}, "values": {"filled_shells": {"Sc 3d": {"electrons_per_atom": 1.5, "centre_eV": -4.08, "lower_mark_eV": -6.1, "upper_mark_eV": -0.7}, "Zr 4d": {"electrons_per_atom": 2.3, "centre_eV": -4.47, "lower_mark_eV": -6.5, "upper_mark_eV": -0.7}, "Nb 4d": {"electrons_per_atom": 3.4, "centre_eV": -3.77, "lower_mark_eV": -6.3, "upper_mark_eV": -0.3}, "N 2p": {"electrons_per_atom": 4.2, "centre_eV": -4.77, "lower_mark_eV": -6.3, "upper_mark_eV": -3.3}}, "states_at_the_fermi_level_per_eV_per_atom": 0.31, "mean_states_per_eV_per_atom_in_ranges_from_the_fermi_level": {"−1.5 to 0 eV": 0.19, "−0.3 to 0 eV": 0.29, "0 to 0.3 eV": 0.33, "0 to 1.5 eV": 0.33}, "shares_at_the_fermi_level_percent": {"Nb 4d": 40, "Zr 4d": 20, "N 2p": 20, "Sc 3d": 18, "the rest": 3}, "states_at_the_fermi_level_per_eV_per_atom_of_its_element": {"Sc 3d": 0.23, "Zr 4d": 0.37, "Nb 4d": 1.48, "N 2p": 0.12}}, "ground_state": {"method": "r²SCAN", "program": "our DFT code", "energy_above_hull_meV_per_atom": 60, "magnetic_order": "none"}, "notes_on_the_results": {"notes": ["Within 1.5 eV of the Fermi level the density of states, per eV and atom and averaged over about 0.1 eV, is highest (0.50) at +1.45 eV. Within 1.5 eV of the Fermi level it is lowest (0.086) at the lower end of that range."]}, "run_times": {"this_property": ["Our DFT code, r²SCAN single point with density of states (12 atoms, 448 k-points, 2,925-point k-mesh for the density of states): 42 s on 16 vCPUs (AMD EPYC)."]}}